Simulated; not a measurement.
{"formula": "NiGe14Si17", "space_group": "Pm", "property": "orbital make-up of the electronic states", "method": {"name": "r²SCAN, with Löwdin's projections of the states", "program": "our DFT code", "known_error": "In our tests on 61 crystals, our DFT code and VASP agreed within 0.05 eV on a centre and 1 point on a share nine times in ten, but another choice of orbitals often changes a share by 10 to 60% of itself, and typically moves a centre by 0.1 eV, or by 0.3 for an early metal's d and 0.7 for a metal's p."}, "notes": ["Our DFT code projects the states on free atoms' orbitals, made orthogonal by Löwdin's method, and our own script averages over energy, so counts and shares are approximate.", "A shell's centre is the mean energy of the middle 80% of its filled states, over all its element's atoms, and its marks are the means around their 10% and 90% points. Its count includes its share of the bonds, so a formally empty shell has one too.", "Energies are from the Fermi level, and states are counted down to −12 eV, or −17 for Ge 4s, Ge 4p and Si 3p. A shell may have gaps between its marks, so its centre is a mean and needn't be a level. Weight in a distant band can pull a mark far out, and the centre too.", "Densities of states are of both spins, and are converged to about 5%, except beside narrow peaks and in dips. Those at the Fermi level are averaged over about 0.1 eV, so beside a steep edge they take in its tail.", "The rest of the states lies in shells that aren't named, such as most elements' outer s, or in no orbital, as between the atoms. Most metals' empty p shells aren't projected on, so their neighbours' counts and shares take in part of that weight."], "structure": {"cell": {"a": 5.535, "b": 3.911, "c": 30.951, "beta": 90.44}, "sites": [["Ni", "1a", 0.0075, 0, 0.0032], ["Ge", "1a", -0.0068, 0, 0.3749], ["Ge", "1a", 0.7407, 0, 0.3093], ["Ge", "1a", 0.7518, 0, 0.5641], ["Ge", "1a", 1.0034, 0, 0.881], ["Ge", "1a", 0.9814, 0, 0.1193], ["Ge", "1b", 0.2135, 0.5, 0.9959], ["Ge", "1b", 0.2279, 0.5, 0.2454], ["Ge", "1b", 0.2381, 0.5, 0.4986], ["Ge", "1b", 0.2489, 0.5, 0.7504], ["Ge", "1b", 0.2659, 0.5, 0.8788], ["Ge", "1b", 0.4804, 0.5, 0.3106], ["Ge", "1b", 0.4897, 0.5, 0.564], ["Ge", "1b", 0.4808, 0.5, 0.0598], ["Ge", "1b", 0.5124, 0.5, 0.814], ["Si", "1a", 0.7255, 0, 0.1828], ["Si", "1a", 0.7363, 0, 0.4374], ["Si", "1a", 0.7478, 0, 0.6894], ["Si", "1a", 0.7604, 0, 0.947], ["Si", "1a", 0.7621, 0, 0.8153], ["Si", "1a", 0.7284, 0, 0.0544], ["Si", "1a", 0.9778, 0, 0.2446], ["Si", "1a", 0.9978, 0, 0.752], ["Si", "1a", 0.9875, 0, 0.4992], ["Si", "1a", 1.002, 0, 0.6281], ["Si", "1b", 0.2447, 0.5, 0.6276], ["Si", "1b", 0.2314, 0.5, 0.1222], ["Si", "1b", 0.2433, 0.5, 0.3749], ["Si", "1b", 0.484, 0.5, 0.1832], ["Si", "1b", 0.5043, 0.5, 0.6881], ["Si", "1b", 0.4949, 0.5, 0.4364], ["Si", "1b", 0.5189, 0.5, 0.9413]], "relaxed_in": "r²SCAN", "starting_structure": "a calculated one from the Open Quantum Materials Database"}, "values": {"filled_shells": {"Ni 3d": {"electrons_per_atom": 8.8, "centre_eV": -2.43, "lower_mark_eV": -3.5, "upper_mark_eV": -1.3}, "Ge 4s": {"electrons_per_atom": 1.3, "centre_eV": -9.34, "lower_mark_eV": -12.0, "upper_mark_eV": -5.0}, "Ge 4p": {"electrons_per_atom": 2.8, "centre_eV": -3.72, "lower_mark_eV": -8.9, "upper_mark_eV": -1.3}, "Si 3p": {"electrons_per_atom": 2.7, "centre_eV": -3.95, "lower_mark_eV": -9.0, "upper_mark_eV": -1.5}}, "states_at_the_fermi_level_per_eV_per_atom": 0.068, "mean_states_per_eV_per_atom_in_ranges_from_the_fermi_level": {"−1.5 to 0 eV": 0.22, "−0.3 to 0 eV": 0.063, "0 to 0.3 eV": 0.082, "0 to 1.5 eV": 0.17}, "shares_at_the_fermi_level_percent": {"Si 3p": 33, "Ge 4p": 32, "Ni 3d": 18, "Ge 4s": 5, "the rest": 12}, "states_at_the_fermi_level_per_eV_per_atom_of_its_element": {"Ni 3d": 0.4, "Ge 4s": 0.008, "Ge 4p": 0.049, "Si 3p": 0.042}}, "ground_state": {"method": "r²SCAN", "program": "our DFT code", "energy_above_hull_meV_per_atom": 79, "magnetic_order": "none"}, "notes_on_the_results": {"notes": ["Within 1.5 eV of the Fermi level the density of states, per eV and atom and averaged over about 0.1 eV, is highest (0.49) at the lower end of that range. Within 1.5 eV of the Fermi level it is lowest (0.062) at −0.20 eV."]}, "run_times": {"this_property": ["Our DFT code, r²SCAN single point with density of states (32 atoms, 189 k-points, 612-point k-mesh for the density of states): 14 min on 16 vCPUs (Intel Xeon)."]}}